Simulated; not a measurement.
{"formula": "Pt2TiGa", "space_group": "I4/mmm", "property": "magnetic moments under pressure", "method": {"name": "r²SCAN, from cells of slightly less and more volume with the shape and atoms relaxed, at 0 K", "program": "dft", "known_error": "In our tests of r²SCAN on three strongly magnetic metals, the net moment's fall with pressure was within 12% of the measured one in two of them, but three times too small in YFe₂, and in 29 crystals whose d ln m/d ln V was 1 or more, another meta-GGA found no magnetic order in half, and typically differed by a factor of two in the rest."}, "notes": ["The values leave out spin–orbit coupling.", "The remaining notes are on the crystal's structure and ground state.", "r²SCAN can give a metal moments that are too large, or that the real one lacks, and can choose the wrong order."], "caution": "Some of these results are doubtful; see the notes after them.", "structure": {"cell": {"a": 3.968, "c": 7.613}, "sites": [["Pt", "4d", 0, 0.5, 0.25], ["Ti", "2a", 0, 0, 0], ["Ga", "2b", 0, 0, 0.5]], "relaxed_in": "r²SCAN", "starting_structure": "a calculated one from the Alexandria database"}, "values": {"log_moment_slope_with_log_volume": 0.94, "hydrostatic_bulk_modulus_GPa": 206}, "ground_state": {"method": "r²SCAN", "program": "dft", "energy_above_hull_meV_per_atom": 37, "magnetic_order": "ferromagnetic"}, "notes_on_the_results": {"notes": ["With 2% less and more volume (steps of 0.02 in ln V), and the shape and atoms relaxed, in the same magnetic order, the pressure changes by +4.33 and −3.93 GPa, which is a bulk modulus of 206 GPa. Each 1% of volume changes a by 0.36% and c by 0.27%.", "The integral of the spin density's size, which is 0.23 μB per atom, changes by −1.89% when squeezed and by +1.89% when stretched, so d ln m/d ln V is 0.94. The net moment changes by −0.015 and +0.015 μB per formula unit.", "Its elastic constants didn't settle whether the structure is mechanically stable, and these results are for it with its symmetry kept.", "The remaining notes are on the crystal's structure and ground state.", "The crystal lies 37 meV per atom above another structure of this formula, one built by analogy with a form of TiPt₂Zn, in space group Pmmn."]}, "run_times": {"this_property": ["r²SCAN relaxation in a fixed cell, 7 runs (4 atoms, 3,456 k-points, spin-polarised, 1 step): 6 to 42 s each on 16 vCPUs, summing to 2.4 min."]}}